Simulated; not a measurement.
{"formula": "BaCrF5", "space_group": "P2_12_12_1", "property": "surface energy and band edges", "of": {"face": "(0 1 0)", "termination": "F, with 2 F at 1.01 Å beneath it as cut"}, "method": {"name": "r²SCAN+U (U = 1 eV on Cr) on a slab, with HSE06 for the band edges that are marked so", "program": "dft", "known_error": "Magnets with a gap are untested, and on ten faces of other crystals ionisation energies were on average 0.8 eV too low in r²SCAN and 0.4 eV off in HSE06, and up to 1.7 and 1.1 too low. No slab in those tests had a U."}, "notes": ["The slab was started in the crystal's magnetic order, and no other was tried at the face.", "The band edges are the crystal's own, and leave out the face's states in the gap.", "The moments are sizes, for each element's outermost atoms, however deep those lie. Each is within a sphere whose radius is about 0.4 of its atom's shortest bond, so a change in that bond at the face changes the value by that alone.", "The cut isn't flat, but goes round some atoms.", "The cut breaks 20.5 Ba–F (2.67 to 3.12 Å) and 2.9 Cr–F (1.88 Å) bonds per nm², for the two new faces together.", "With a U, the d or f electrons at a face may have several states, and no other was sought.", "The slab is bare and stoichiometric. A learned potential (PET-OMat) chose its cut and starting positions, from which r²SCAN+U relaxed it, with its middle held. A reconstruction may have been missed.", "The remaining notes are on the crystal's structure and ground state.", "In our tests on five chlorides and bromides, the gap in r²SCAN with a U was up to 1.5 eV too narrow. We have tested no fluoride, whose gap may be several eV too narrow.", "r²SCAN+U can choose the wrong magnetic order, or give one to a crystal that really has none."], "structure": {"cell": {"a": 4.911, "b": 5.71, "c": 13.941}, "sites": [["Ba", "4a", 0.2284, 0.1592, 0.1583], ["Cr", "4a", 0.1727, 0.1459, 0.4156], ["F", "4a", 0.0139, 0.8702, 0.0021], ["F", "4a", 0.0236, 0.8954, 0.4862], ["F", "4a", 0.1282, 0.6506, 0.1684], ["F", "4a", 0.174, 0.0743, 0.8297], ["F", "4a", 0.1937, 0.6019, 0.8393]], "relaxed_in": "r²SCAN+U (U = 1 eV on Cr)", "starting_structure": "a calculated one from the Materials Project", "slab": {"atoms": 84, "thickness_A": 17.1, "surface_cell": {"a": 4.91, "b": 13.94, "gamma": 90.0}}}, "values": {"surface_energy_J_per_m2": 0.79, "ionisation_energy_eV": 6.96, "electron_affinity_eV": 2.89, "ionisation_energy_hse06_eV": 8.12, "electron_affinity_hse06_eV": 2.28, "gap_at_face_eV": 2.53, "filled_surface_states_above_valence_top_eV": 0.54, "empty_surface_states_below_conduction_bottom_eV": 1.0, "tensile_surface_stress_averaged_over_directions_N_per_m": 0.7, "outer_atoms_move_out_from_slab_middle_A": {"F": -0.19}, "moment_within_spheres_of_topmost_atoms_μB": {"Cr": 2.33}, "their_moment_within_spheres_in_the_crystal_μB": {"Cr": 2.38}}, "ground_state": {"method": "r²SCAN+U", "program": "dft", "energy_above_hull_meV_per_atom": 0, "magnetic_order": "antiferromagnetic"}, "notes_on_the_results": {"notes": ["Another cut of this face gives 0.73 J/m²."]}, "run_times": {"this_property": ["The learned potential PET-OMat, first guess at the structure, which DFT may not use (28 atoms): 19 s on 4 vCPUs (AMD EPYC).", "The learned potential PET-OMat, screening and relaxations of candidate slabs, 4 runs: from 1.9 min (at most 96 atoms, 1 face) to 7.5 min (at most 200 atoms, 5 faces) on 16 vCPUs, summing to 19 min.", "r²SCAN+U relaxation in a fixed cell (28 atoms, 12 k-points, spin-polarised, cell with vacuum, 6 steps): 5 s on one H100 GPU.", "r²SCAN+U single point, 3 runs (28 atoms, spin-polarised): from 59 s (40 k-points) to 2.9 min (42 k-points) on 4 vCPUs, summing to 5.9 min.", "r²SCAN+U relaxation in a fixed cell, 7 runs (spin-polarised, cell with vacuum): from 2.0 min (56 atoms, 12 k-points, 4 steps) to 12 min (140 atoms, 6 k-points, 6 steps) on 16 vCPUs (Intel Xeon), summing to 34 min.", "r²SCAN+U single point, 12 runs (spin-polarised): from 14 s (28 atoms, 9 k-points, cell with vacuum) to 7.8 min (140 atoms, 6 k-points, cell with vacuum) on 16 vCPUs, summing to 27 min.", "r²SCAN+U single point with band energies, 4 runs (spin-polarised, cell with vacuum): from 6.7 min (84 atoms, 10 k-points, bands at 18 k-points) to 16 min (140 atoms, 6 k-points, bands at 14 k-points) on 16 vCPUs (Intel Xeon), summing to 38 min.", "r²SCAN+U single point with band energies (28 atoms, 18 k-points, bands at 1 k-point, spin-polarised): 86 s on 4 vCPUs (Intel Xeon).", "HSE06 single point with band energies (28 atoms, 18 k-points, bands at 4 k-points, spin-polarised): 1.8 min on 16 vCPUs (AMD EPYC).", "HSE06 single point, 4 runs (spin-polarised, cell with vacuum): from 67 s (28 atoms, 9 k-points) to 4.3 min (56 atoms, 3 k-points) on 16 vCPUs (Intel Xeon), summing to 13 min.", "Together these used 36 vCPU-hours and 5 s of an H100.", "These runs were for 4 cuts of its faces together."]}}